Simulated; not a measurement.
{"formula": "MgCdSe2", "space_group": "Pc", "property": "lattice thermal conductivity", "of": {"temperature_K": 600}, "method": {"name": "the phonons' Boltzmann equation with three-phonon, four-phonon and isotope scattering, and wave-like tunnelling between branches, on forces from r²SCAN+rVV10", "program": "The DFT code, phono3py 4.13 and FourPhonon 1.3, with our own scripts for the force constants", "known_error": "In our tests near 300 K, some in PBEsol, crystals that were too anharmonic for this method or had imaginary modes came out at 0.3 to 4 times the measured value."}, "notes": ["Mg and Cd are ordered here on sites with like surroundings, over which a real sample may mix them at random. The conductivity is the ordered model's. Scattering by disorder is left out, so the disordered alloy's may be several times lower, above all where it mixes unlike masses.", "An element's sites are numbered in the order in which the structure lists them.", "Wavevectors q are in the reciprocal axes of the conventional cell.", "The remaining notes are on the crystal's structure and ground state.", "The gap in r²SCAN+rVV10 is typically 20 to 30% too narrow, by our tests."], "caution": "Some of these results are doubtful; see the notes after them.", "values": {"conductivity_W_per_m_K": null}, "structure": {"cell": {"a": 4.043, "b": 7.609, "c": 7.415, "beta": 114.36}, "sites": [["Mg", "2a", 0, 0.1234, 0], ["Cd", "2a", 0.3082, 0.4122, 0.5882], ["Se", "2a", 0.3244, 0.108, 0.7641], ["Se", "2a", 0.8997, 0.382, 0.2037]], "relaxed_in": "r²SCAN+rVV10", "starting_structure": "a calculated one from the Alexandria database"}, "ground_state": {"method": "r²SCAN+rVV10", "program": "dft", "energy_above_hull_meV_per_atom": 67, "magnetic_order": "none"}, "notes_on_the_results": {"notes": ["The conductivity isn't settled, since in displacements as large as thermal motion's at 600 K the cubic forces are 33.5% of the harmonic ones, and we trust force constants of the lattice at rest only up to 30%. Its phonons' widths are on average 4.9% of their frequencies. The fitted force constants give no imaginary phonon.", "The solution itself came to 1.41 W/(m K), as a mean over directions. That and the figures below may be far off, and count as no values. In our tests, crystals that were too anharmonic mostly came out at 0.4 to 0.9 times their measured conductivities, but CuI at 4 times. The force constants were fitted to the forces in 178 randomly displaced supercells, with Born charges found by perturbation theory with r²SCAN.", "By direction, the solution came to 1.75 W/(m K) along a, 1.08 along b and 1.35 along c, and its principal values are 1.08, 1.35 and 1.80. The lowest lies along b.", "The heat capacity is 1.57 MJ/(m³ K). In displacements as large as classical thermal motion's, the cubic forces are 33% of the harmonic ones. The strongest bonds set that figure, which says little of a loosely held atom. Over all the modes, most of which carry little heat, the phonons' widths are on average 4.9% of their frequencies, and would be 3.1% without four-phonon scattering. Four-phonon collisions make 24% of the scattering of those that carry the heat.", "Half of the heat is carried by phonons below 30 cm⁻¹, and nine tenths below 87, in a spectrum that reaches 327 and whose widest gap runs from 243 to 275. Half is carried by free paths of over 19 nm, in modes that hold 1.1% of the heat capacity. Half is carried by phonons that are faster than 1.7 km/s, and half by those that live longer than 11 ps. These medians follow whichever modes still carry the heat, so more scattering can raise them.", "By frequency, in steps of 20 cm⁻¹ from zero, the shares of the heat are 26, 37, 14, 11, 5 and 3%, with 4% above 120. By branch, counted from the lowest at each wavevector, the first 6 carry 23, 30, 16, 4, 3 and 4%, and the other 18 together 20%.", "These are the 8 modes with the largest shares of the heat on this mesh of 1,377 wavevectors, each with its number of equivalent wavevectors, its frequency, speed and lifetime, and their joint share: branch 2 at q = (1/17, 0, 0), ×2, 11 cm⁻¹, 2.4 km/s, 110 ps, 2.7%; branch 3 at q = (0, 0, 1/9), ×2, 24 cm⁻¹, 4.3 km/s, 28 ps, 2.3%; branch 2 at q = (0, 1/9, 0), ×2, 11 cm⁻¹, 2.2 km/s, 110 ps, 2.1%; branch 2 at q = (0, 1/9, 1/9), ×4, 14 cm⁻¹, 2.0 km/s, 65 ps, 2.0%; branch 2 at q = (1/17, 1/9, 0), ×4, 15 cm⁻¹, 2.1 km/s, 52 ps, 1.6%; branch 3 at q = (1/17, 0, −1/9), ×2, 22 cm⁻¹, 3.5 km/s, 28 ps, 1.5%; branch 2 at q = (1/17, 1/9, −1/9), ×4, 16 cm⁻¹, 2.0 km/s, 52 ps, 1.5%; branch 2 at q = (1/17, 0, −1/9), ×2, 12 cm⁻¹, 2.3 km/s, 62 ps, 1.4%. The modes nearest Γ also stand for the longer waves that the mesh misses, so their shares, and those of the lowest frequencies, depend on the mesh. The four-phonon rates are sampled at random, so the lifetime and share of a mode that is scattered mostly that way can be far off.", "It would be 31% higher without four-phonon scattering, 1% higher with one isotope of each element, and 2% lower by relaxation times, which treat every collision as resisting the flow. Tunnelling between modes gives 11% of it, or 0.15 W/(m K), which is left out of the shares of the heat above. Our own correction for the longest sound waves, which phono3py's mesh samples poorly, gives 10% of the conductivity. In grains of 100 nm, whose walls scatter every phonon, it is 1.09 W/(m K), or 77% as much. That includes 0.15 W/(m K) of tunnelling, which was calculated again with the walls' scattering added to the modes' widths. Of the heat in those grains, tunnelling aside, half is carried below 39 cm⁻¹ and nine tenths below 96, and the lowest three branches carry 59%. With tunnelling, the conductivity within such a grain is 1.47 W/(m K) along a, 0.81 along b and 1.02 along c. Tunnelling isn't calculated again for the mean values without four-phonon scattering and with one isotope of each element, but is held at 0.15 W/(m K).", "By the fitted force constants, the lowest optical mode at Γ is 37 cm⁻¹, with 50% of its kinetic energy on Se (37% on Se1 and 13% on Se2), 39% on Cd and 12% on Mg; and the lowest mode of the waves that double the cell, at q = (0, 1/2, 0), is 25 cm⁻¹, moving the atoms mostly along a, with 60% of its kinetic energy on Cd and 40% on Se (38% on Se2). Under 40 cm⁻¹ the fit can be off by tens of cm⁻¹, and can hide a weak instability. A mode can be low because its atoms are heavy, so these shares needn't show which atom is held most loosely.", "At 600 K its phonons are strongly damped. Heat then also shifts their frequencies, which is left out, and can change the value by a third or more.", "A separate calculation of its harmonic spectrum, by frozen waves, found no imaginary mode at its own wavevectors.", "The remaining notes are on the crystal's structure and ground state.", "Another structure of this formula, one built by analogy in space group P-4m2, lies 53 meV per atom below the crystal."]}, "run_times": {"this_property": ["Drawing of randomly displaced supercells: 3 s on 4 vCPUs (AMD EPYC).", "r²SCAN+rVV10 single point, 134 runs: from 4 s (32 atoms, 2×2×2 k-mesh) to 33 s (40 atoms, 9 k-points) on 16 vCPUs, summing to 32 min.", "r²SCAN+rVV10 single point, 48 runs: from 15 s (24 atoms, 2×2×2 k-mesh) to 64 s (40 atoms, 4 k-points) on 4 vCPUs, summing to 33 min.", "r²SCAN DFPT permittivity and Born charges with their ground state (8 atoms, 72 k-points, further k-points of its own for the field's response): 46 s on 16 vCPUs (Intel Xeon).", "phono3py and FourPhonon, phonon Boltzmann transport with three-phonon scattering and randomly sampled four-phonon processes, after a fit of force constants to given forces (8 atoms, 1,377 three-phonon q-points): 6.2 min on 16 vCPUs (AMD EPYC).", "Together these used 13 vCPU-hours."]}}